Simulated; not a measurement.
{"property": "adsorption energy", "adsorbate": "Cr(CO)6", "adsorbate_name": "hexacarbonylchromium", "adsorbate_formula": "C6CrO6", "surface": "bare α-Al₂O₃(0001)", "series": ["Adsorption of Cr(CO)6 on bare oxides, changing the oxide", "Adsorption of Cr(CO)6 on α-Al₂O₃(0001), changing how the surface is ended"], "definition": "The energy of the slab with one adsorbate, less those of the relaxed clean slab and the free adsorbate, so that a negative one means binding. It has no zero-point, thermal or spin–orbit term.", "method": "Plane-wave PAW DFT, with a dipole correction and Gaussian smearing of 0.01 eV, extrapolated to none. r²SCAN+rVV10 relaxed the slabs at a cutoff of 570 eV with the Γ point. rev-vdW-DF2, RPBE-D3, HSE06-D3 and ωB97M-V are self-consistent single points on those structures, at 510 eV (570 for ωB97M-V). D3 is the dftd3 library's, with zero damping for RPBE and Becke–Johnson damping for HSE06. The free adsorbate is in a box, at Γ, relaxed from a conformer that the learned potential OrbMol chose. The DFT code's cutoffs are the middle of a smooth edge, and its single points have its search for lower electronic states. The slab's runs have no spin, and that with the adsorbate was tested for a magnetic state.", "slab": "The slab was cut from the bulk crystal, with 4 Al–O₃–Al layers, of which the lowest is held. Its back is bare and relaxed. Its cell has 56 Al and 84 O, and one adsorbate on one side, which is 0.73 per nm².", "search": "The learned potential PET-MAD with D3 and another learned potential proposed poses from 240 starts and 64 further moves. DFT took a few steps in 9 trials, and went on to relax 4. The search was for the whole molecule, and didn't look for its reactions, whose products may lie much lower. Starts were put in contact, so a barrier may lie between the gas and a structure here.", "known_errors": "Against 25 measured energies of small molecules on bare MgO, TiO₂ and ZnO, r²SCAN+rVV10 passed our check. It missed them by 0.12 eV on average (20% of their mean), always binding too strongly, and changes between like cases by 0.08 eV (23%). The other methods' errors in the energies were 9% in rev-vdW-DF2, 17% in RPBE-D3, 24% in HSE06-D3 and 19% in ωB97M-V. None of those adsorbates had Cr, so this case counts as unchecked. In 76 adsorptions of molecules on silicon and, less often, its oxide and nitride, mostly weak ones, the mean differences from our values corrected to CCSD(T) were 8% (0.05 eV) for r²SCAN+rVV10, 10% for rev-vdW-DF2, 12% for ωB97M-V, 15% for RPBE-D3 and 17% for HSE06-D3. In 70 random cases, two searches that were at least as thorough as this one differed by over 0.05 eV in five (by up to 1.2 eV, or about 50%), and in a sixth only one of them found a minimum with the molecule whole. So a lower structure is missed in a few per cent or more. In 25 cases, 1.3 to 2 times the area moved the energy by 0.02 eV on average (1%), and 0.19 at most. In 27 cases on nine crystalline faces, a slab half as thick again moved it by 0.01 eV on average (1%) and 0.08 at most, but on rutile TiO₂(110) the thickness moved it by up to 0.3 eV (12%).", "adsorption_energy_eV": {"r²SCAN+rVV10": -1.3, "rev-vdW-DF2": -0.99, "RPBE-D3": -0.8, "HSE06-D3": -1.34, "ωB97M-V": -1.28}, "agreement": "The 5 functionals agree on the sign. They span 0.54 eV, or 42% of r²SCAN+rVV10's value.", "log10_of_the_desorption_rate_per_s": {"about": "Only an estimate, which takes the binding energy for the barrier. Its prefactor of 1e16 per second is assumed, and could be off by two or three powers of ten. Each 0.1 eV of error in the energy is about another, and r²SCAN+rVV10 mostly binds too strongly, so the true rate is probably higher, and may lie outside the range. A reaction may come first.", "150 °C": {"r²SCAN+rVV10": 1, "range_over_the_functionals": [0, 6]}, "300 °C": {"r²SCAN+rVV10": 5, "range_over_the_functionals": [4, 9]}}, "in_r²SCAN+rVV10": {"geometry": {"about": "A bond here is a distance within 0.4 Å of the sum of two covalent radii, or 0.3 Å with H.", "binding": "3 of its O are each bonded to 1 Al of the surface.", "bonds_to_the_surface": {"adsorbate O (which had bonds to 1 C) to surface Al (which had bonds to 3 O)": {"ang": [2.12, 2.12, 2.12], "bond_index_ICOBI": [0.24, 0.24, 0.24]}}, "height_of_its_lowest_O_over_the_outermost_Al_and_O_ang": 2.34, "its_most_changed_bonds_free_and_adsorbed_ang": {"Cr–C": [[1.895, 1.868], [1.895, 1.869], [1.895, 1.869], [1.895, 1.914]]}, "largest_move_in_the_slab_but_for_H_ang": {"Al": 0.14}, "shortest_distance_to_its_periodic_images_ang": 8.49}, "parts_of_the_energy_eV": {"straining_the_slab": 0.16, "straining_the_adsorbate": 0.04, "joining_the_two_in_those_shapes": -1.5}, "rVV10's_term_within_the_whole_eV": -0.43, "bader_charges_e": {"net_on_the_adsorbate's_atoms": -0.04, "at_its_closest_bonds_before_and_after": {"adsorbate O (which had bonds to 1 C)": [-1.18, -1.26], "surface Al (which had bonds to 3 O)": [2.55, 2.57]}}, "dipole_of_the_free_adsorbate_debye": 0.0, "shift_of_the_vacuum_level_on_adsorption_eV": -1.32, "other_relaxed_structures": [{"binding": "1 of its C is bonded to 1 O of the surface; 3 of its O are each bonded to 1 Al of the surface. Within the slab 2 Al–O bonds opened.", "closest_bonds": ["adsorbate C (which had bonds to 1 Cr and 1 O) to surface O (which had bonds to 3 Al), 1.32 Å", "adsorbate O (which had bonds to 1 C) to surface Al (which had bonds to 3 O), 1.82 Å"], "energy_from_the_same_zero_eV": -1.18}], "structure": {"about": "In Å, from the slab's nearest atom, with z along the outward normal.", "cell_ang": [[12.576, 0.0, 0.0], [-6.288, 10.891, 0.0], [0.0, 0.0, 28.0]], "adsorbate": ["Cr 0.89 2.59 3.81", "C -0.13 3.72 2.74", "O -0.78 4.43 2.10", "C 1.36 4.08 4.92", "O 1.64 4.97 5.57", "C 1.95 1.43 4.91", "O 2.59 0.73 5.54", "C 2.39 2.92 2.74", "O 3.33 3.12 2.11", "C -0.64 2.24 4.91", "O -1.56 2.03 5.55", "C 0.43 1.13 2.74", "O 0.14 0.22 2.10"], "nearest_atoms_of_the_slab": ["Al 0.00 0.00 0.00", "Al -0.90 4.67 0.00", "Al 3.59 3.12 0.00", "O -0.27 1.66 -0.28", "O 0.67 4.08 -0.28", "O 2.29 2.05 -0.28", "O 1.57 -0.58 -0.29", "O -2.19 3.60 -0.29", "O 3.31 4.76 -0.29", "O -1.29 -1.06 -0.28", "O 5.16 2.53 -0.28", "O -1.17 6.32 -0.28"]}}, "orbital_levels_from_the_vacuum_eV": {"about": "A thin slab's edges differ from a thick crystal's, and may be those of either face. An empty level within 1.2 eV of the vacuum is left out.", "r²SCAN+rVV10": {"clean_slab_over_the_whole_zone": {"highest_filled": -6.63, "lowest_empty": -1.29}, "free_adsorbate": {"highest_filled": -6.6, "lowest_empty": -2.26}, "with_the_adsorbate_on_the_mesh": {"highest_filled": -5.33, "lowest_empty": -2.78, "shares_of_those_on_the_adsorbate": [0.0, 0.99]}}, "HSE06": {"clean_slab_over_the_whole_zone": {"highest_filled": -7.37}, "free_adsorbate": {"highest_filled": -7.08, "lowest_empty": -1.84}, "with_the_adsorbate_on_the_mesh": {"highest_filled": -6.07, "lowest_empty": -2.33, "shares_of_those_on_the_adsorbate": [0.0, 0.99]}}}, "runs_below": "They are those on the slab with its adsorbate, and any that ran out of memory. The references' had like inputs, and are left out with their warnings. The first steps were stopped after six on purpose, which the DFT code can call a failure.", "run_times": ["relaxations with a learned potential, and not DFT (153 atoms): 55 s on one shared H100.", "search for poses with the learned potential PET-MAD-S 1.6.0 and D3 (153 atoms): 1,202 s on 16 vCPUs (Intel Xeon).", "r²SCAN+rVV10 first steps from several poses in the DFT code, 3 runs (153 atoms): 53 to 246 s each on 8 vCPUs (AMD EPYC).", "r²SCAN+rVV10 relaxation, 4 runs (153 atoms): 68 to 457 s each on 8 vCPUs (AMD EPYC).", "r²SCAN+rVV10 single point, 3 runs (153 atoms): 270 to 342 s each on 8 vCPUs (AMD EPYC).", "rev-vdW-DF2 and RPBE single points (153 atoms): 48 s on 8 vCPUs (Intel Xeon).", "HSE06 single point (153 atoms): 12 s on one H200.", "ωB97M-V single point (153 atoms): 20 s on one H200."]}